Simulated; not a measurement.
{"material": "β-Al₁.₅Ga₀.₅O₃/β-Al₁.₂₅Ga₀.₇₅O₃ on β-Al₁.₂₅Ga₀.₇₅O₃(010)", "family": "junctions of β-Ga₂O₃'s alloys", "design": {"substrate": "beta-Al1.25Ga0.75O3", "face": "010", "first": "beta-Al1.5Ga0.5O3", "second": "beta-Al1.25Ga0.75O3"}, "junction": "β-Al₁.₅Ga₀.₅O₃/β-Al₁.₂₅Ga₀.₇₅O₃ on β-Al₁.₂₅Ga₀.₇₅O₃(010)", "structure": "β-gallia", "substrate": "β-Al₁.₂₅Ga₀.₇₅O₃", "face": "(010)", "method": {"program": "dft", "version": "0.2.0 for most permittivities and relaxations of superlattices", "settings": "PAW at 520 eV. Each layer is relaxed in r²SCAN as a strained bulk crystal. Its band edges are those of a dielectric-dependent hybrid, which is PBE0 with its share of exact exchange set once to the inverse of the layer's electronic permittivity in r²SCAN. r²SCAN adds the shifts from a finer k-mesh and from spin–orbit coupling. The potentials at the atoms of an r²SCAN superlattice line up the two layers, whose middles are held while the interfaces relax, and the barriers are the mean of its two interfaces'."}, "check_against_measurements": {"summary": "The barrier for electrons was compared with 10 measured junctions of β-(Al,Ga)₂O₃ on β-Ga₂O₃ (Bhuiyan et al., 2020, 2021 and 2023; Wakabayashi et al., 2018), each a valence offset from photoemission plus measured gaps, with up to 52% Al, which was rounded to eighths. Its mean error was 0.07 eV in a value and 0.12 eV in a change between two junctions, but nine of the ten come from one laboratory and are uncertain by 0.15 to 0.2 eV, and four are on (100), which isn't offered here since its calculated value depends by up to 0.2 eV on where the alloy's cell is cut. The barrier for holes, on which the type of alignment rests, failed its check, and the face's effect, alloys with In or more Al, other substrates and the gaps are unchecked.", "properties": {"barrier for electrons": {"bar": "met", "least_change_taken_as_resolved": "0.2 eV"}}, "failed": {"barrier for holes": "an error in a change of 0.133 eV, against a bar of 0.06 and 0.125 for predicting no change"}}, "warnings": "An alloy is one small ordered cell, the interfaces are undoped, and the atoms don't vibrate. Whether a layer could be grown, or would relax its strain, separate or take another structure, is untested.", "definitions": "The barrier for electrons is the second layer's conduction edge less the first's, and that for holes is the first's valence edge less the second's. Of the four methods, the last is the result, and the only one that the check against measurements speaks of. The substrate only sets the lattice in the plane. Strain is positive under tension, against a lattice that in an alloy is interpolated linearly between calculated ones.", "barriers_from_the_first_layer_into_the_second_eV": {"r²SCAN": {"electrons": -0.169, "holes": -0.009}, "HSE06": {"electrons": -0.154, "holes": -0.014}, "dielectric-dependent hybrid": {"electrons": -0.188, "holes": -0.078}, "that hybrid with spin–orbit coupling": {"electrons": -0.188, "holes": -0.078}}, "calculated_alignment": "between straddling and staggered, as one barrier is under 0.1 eV", "layers": [{"material": "β-Al₁.₅Ga₀.₅O₃", "is_an_ordered_model_of_an_alloy": true, "strains_along_the_cell_vectors_in_the_plane_percent": [0.41, 0.47], "principal_strains_in_the_plane_percent": [0.4, 0.49], "strain_along_the_growth_percent": -0.61, "mean_bonds_A": {"Al–O": 1.93, "Al–O in tetrahedra": 1.773, "Ga–O in tetrahedra": 1.839}, "electronic_permittivity_r2scan": 3.16, "share_of_exact_exchange": 0.317, "orbitals_of_the_edges_r2scan": {"valence": {"O 2p": 0.98, "Al 3p": 0.01}, "conduction": {"O 2s": 0.297, "O 2p": 0.087, "Al 3s": 0.255, "Al 3p": 0.016, "Ga 4s": 0.34, "Ga 4p": 0.005}}, "gap_eV": {"r²SCAN": 4.413, "HSE06": 5.546, "dielectric-dependent hybrid": 7.002, "that hybrid with spin–orbit coupling": 7.003}, "structure_before_relaxing_A": {"symbols": ["O", "O", "O", "O", "O", "O", "O", "O", "O", "O", "O", "O", "Al", "Al", "Al", "Al", "Al", "Al", "Ga", "Ga"], "cell": [[5.69, 0.0, 0.0], [-2.888699, 11.621361, 0.0], [0.0, 0.0, 2.934183]], "positions": [[0.149265, 1.917525, 0.0], [2.703725, 2.010496, 0.0], [0.029535, 5.764195, 0.0], [2.771766, 5.857166, 0.0], [0.097576, 9.610866, 0.0], [2.652036, 9.703837, 0.0], [4.216115, 0.046485, 1.467092], [1.541925, 3.800185, 1.467092], [4.096386, 3.893156, 1.467092], [-1.295085, 7.728205, 1.467092], [1.259375, 7.821176, 1.467092], [-1.414815, 11.574876, 1.467092], [2.921182, 3.951263, 0.0], [-0.119882, 7.670099, 0.0], [1.324468, 1.859418, 1.467092], [1.476833, 9.761944, 1.467092], [4.263567, 1.045923, 0.0], [-1.462266, 10.575439, 0.0], [-0.017917, 4.764758, 1.467092], [2.819217, 6.856603, 1.467092]]}, "structure_after_relaxing_A": {"symbols": ["O", "O", "O", "O", "O", "O", "O", "O", "O", "O", "O", "O", "Al", "Al", "Al", "Al", "Al", "Al", "Ga", "Ga"], "cell": [[5.69, 0.0, 0.0], [-2.888699, 11.621361, 0.0], [0.0, 0.0, 2.924067]], "positions": [[0.164931, 1.830155, 0.0], [2.722509, 1.979024, 0.0], [0.031636, 5.846595, 0.0], [2.769665, 5.774766, 0.0], [0.078792, 9.642337, 0.0], [2.636369, 9.791207, 0.0], [4.213807, 0.07129, 1.462034], [1.549277, 3.73314, 1.462034], [4.065857, 3.868992, 1.462034], [-1.264556, 7.75237, 1.462034], [1.252024, 7.888222, 1.462034], [-1.412506, 11.550071, 1.462034], [2.890907, 3.911079, 0.0], [-0.089606, 7.710282, 0.0], [1.346047, 1.796006, 1.462034], [1.455253, 9.825356, 1.462034], [4.271743, 1.048591, 0.0], [-1.470443, 10.57277, -0.0], [-0.021691, 4.749817, 1.462034], [2.822992, 6.871544, 1.462034]]}}, {"material": "β-Al₁.₂₅Ga₀.₇₅O₃", "is_an_ordered_model_of_an_alloy": true, "strains_along_the_cell_vectors_in_the_plane_percent": [0.0, 0.0], "principal_strains_in_the_plane_percent": [0.0, 0.0], "strain_along_the_growth_percent": -0.57, "mean_bonds_A": {"Al–O": 1.927, "Al–O in tetrahedra": 1.781, "Ga–O in tetrahedra": 1.835}, "electronic_permittivity_r2scan": 3.24, "share_of_exact_exchange": 0.308, "orbitals_of_the_edges_r2scan": {"valence": {"O 2p": 0.981, "Al 3p": 0.006, "Ga 4p": 0.006}, "conduction": {"O 2s": 0.307, "O 2p": 0.067, "Al 3s": 0.23, "Al 3p": 0.005, "Ga 4s": 0.38, "Ga 4p": 0.01}}, "gap_eV": {"r²SCAN": 4.235, "HSE06": 5.377, "dielectric-dependent hybrid": 6.737, "that hybrid with spin–orbit coupling": 6.737}, "structure_before_relaxing_A": {"symbols": ["O", "O", "O", "O", "O", "O", "O", "O", "O", "O", "O", "O", "Al", "Al", "Al", "Al", "Al", "Ga", "Ga", "Ga"], "cell": [[5.69, 0.0, 0.0], [-2.888699, 11.621361, 0.0], [0.0, 0.0, 2.958]], "positions": [[0.149265, 1.917525, 0.0], [2.703725, 2.010496, 0.0], [0.029535, 5.764195, 0.0], [2.771766, 5.857166, 0.0], [0.097576, 9.610866, 0.0], [2.652036, 9.703837, 0.0], [4.216115, 0.046485, 1.479], [1.541925, 3.800185, 1.479], [4.096386, 3.893156, 1.479], [-1.295085, 7.728205, 1.479], [1.259375, 7.821176, 1.479], [-1.414815, 11.574876, 1.479], [2.921182, 3.951263, 0.0], [-0.119882, 7.670099, 0.0], [1.324468, 1.859418, 1.479], [1.476833, 9.761944, 1.479], [4.263567, 1.045923, 0.0], [-1.462266, 10.575439, 0.0], [-0.017917, 4.764758, 1.479], [2.819217, 6.856603, 1.479]]}, "structure_after_relaxing_A": {"symbols": ["O", "O", "O", "O", "O", "O", "O", "O", "O", "O", "O", "O", "Al", "Al", "Al", "Al", "Al", "Ga", "Ga", "Ga"], "cell": [[5.69, 0.0, 0.0], [-2.888699, 11.621361, 0.0], [0.0, 0.0, 2.941221]], "positions": [[0.150549, 1.861105, 0.0], [2.727478, 1.99908, 0.0], [0.030215, 5.834666, 0.0], [2.775337, 5.778003, 0.0], [0.118045, 9.607314, 0.0], [2.59778, 9.730571, 0.0], [4.224219, 0.06163, 1.47061], [1.553228, 3.747979, 1.47061], [4.06484, 3.881593, 1.47061], [-1.25871, 7.746146, 1.47061], [1.246968, 7.859788, 1.47061], [-1.407403, 11.629872, 1.47061], [2.903118, 3.918399, 0.0], [-0.085425, 7.684966, 0.0], [1.33373, 1.841917, 1.47061], [1.442617, 9.802208, 1.47061], [4.267083, 1.048556, 0.0], [-1.47638, 10.563052, 0.0], [-0.021766, 4.75101, 1.47061], [2.827485, 6.865759, 1.47061]]}}], "superlattice": {"thicknesses_A": {"β-Al₁.₂₅Ga₀.₇₅O₃": 10.3, "β-Al₁.₅Ga₀.₅O₃": 10.2}, "atoms_held": [2, 5, 9, 12, 16, 19, 22, 25, 29, 32, 36, 39, 44, 47, 50, 53, 58, 61, 64, 67, 71, 74, 78, 81, 85, 88, 93, 96, 100, 103, 107, 110, 113, 116, 121, 124, 127, 130, 135, 138], "structure_before_relaxing_A": {"symbols": ["O", "O", "O", "O", "O", "O", "O", "O", "O", "O", "O", "O", "O", "O", "O", "O", "O", "O", "O", "O", "O", "O", "O", "O", "O", "O", "O", "O", "O", "O", "O", "O", "O", "O", "O", "O", "O", "O", "O", "O", "O", "O", "Al", "Al", "Al", "Al", "Al", "Al", "Al", "Al", "Al", "Al", "Al", "Al", "Al", "Al", "Al", "Al", "Al", "Al", "Ga", "Ga", "Ga", "Ga", "Ga", "Ga", "Ga", "Ga", "Ga", "Ga", "O", "O", "O", "O", "O", "O", "O", "O", "O", "O", "O", "O", "O", "O", "O", "O", "O", "O", "O", "O", "O", "O", "O", "O", "O", "O", "O", "O", "O", "O", "O", "O", "O", "O", "O", "O", "O", "O", "O", "O", "O", "O", "Al", "Al", "Al", "Al", "Al", "Al", "Al", "Al", "Al", "Al", "Al", "Al", "Al", "Al", "Al", "Al", "Al", "Al", "Al", "Al", "Al", "Ga", "Ga", "Ga", "Ga", "Ga", "Ga", "Ga"], "cell": [[5.69, 0.0, 0.0], [-2.888699, 11.621361, 0.0], [0.0, 0.0, 20.528508]], "positions": [[0.150549, 1.861105, 0.0], [0.150549, 1.861105, 2.941221], [0.150549, 1.861105, 5.882442], [0.150549, 1.861105, 8.823663], [2.727478, 1.99908, 2.941221], [2.727478, 1.99908, 5.882442], [2.727478, 1.99908, 8.823663], [0.030215, 5.834666, 0.0], [0.030215, 5.834666, 2.941221], [0.030215, 5.834666, 5.882442], [0.030215, 5.834666, 8.823663], [2.775337, 5.778003, 2.941221], [2.775337, 5.778003, 5.882442], [2.775337, 5.778003, 8.823663], [0.118045, 9.607314, 0.0], [0.118045, 9.607314, 2.941221], [0.118045, 9.607314, 5.882442], [0.118045, 9.607314, 8.823663], [2.59778, 9.730571, 2.941221], [2.59778, 9.730571, 5.882442], [2.59778, 9.730571, 8.823663], [4.224219, 0.06163, 1.47061], [4.224219, 0.06163, 4.411831], [4.224219, 0.06163, 7.353052], [1.553228, 3.747979, 1.47061], [1.553228, 3.747979, 4.411831], [1.553228, 3.747979, 7.353052], [1.553228, 3.747979, 10.294273], [4.06484, 3.881593, 1.47061], [4.06484, 3.881593, 4.411831], [4.06484, 3.881593, 7.353052], [-1.25871, 7.746146, 1.47061], [-1.25871, 7.746146, 4.411831], [-1.25871, 7.746146, 7.353052], [-1.25871, 7.746146, 10.294273], [1.246968, 7.859788, 1.47061], [1.246968, 7.859788, 4.411831], [1.246968, 7.859788, 7.353052], [1.481296, 0.008511, 1.47061], [1.481296, 0.008511, 4.411831], [1.481296, 0.008511, 7.353052], [1.481296, 0.008511, 10.294273], [2.903118, 3.918399, 0.0], [2.903118, 3.918399, 2.941221], [2.903118, 3.918399, 5.882442], [2.903118, 3.918399, 8.823663], [-0.085425, 7.684966, 2.941221], [-0.085425, 7.684966, 5.882442], [-0.085425, 7.684966, 8.823663], [1.33373, 1.841917, 1.47061], [1.33373, 1.841917, 4.411831], [1.33373, 1.841917, 7.353052], [1.442617, 9.802208, 1.47061], [1.442617, 9.802208, 4.411831], [1.442617, 9.802208, 7.353052], [1.442617, 9.802208, 10.294273], [4.267083, 1.048556, 0.0], [4.267083, 1.048556, 2.941221], [4.267083, 1.048556, 5.882442], [4.267083, 1.048556, 8.823663], [-1.47638, 10.563052, 2.941221], [-1.47638, 10.563052, 5.882442], [-1.47638, 10.563052, 8.823663], [-0.021766, 4.75101, 1.47061], [-0.021766, 4.75101, 4.411831], [-0.021766, 4.75101, 7.353052], [2.827485, 6.865759, 1.47061], [2.827485, 6.865759, 4.411831], [2.827485, 6.865759, 7.353052], [2.827485, 6.865759, 10.294273], [0.164931, 1.830155, 11.756307], [0.164931, 1.830155, 14.680374], [0.164931, 1.830155, 17.604441], [2.722509, 1.979024, 11.756307], [2.722509, 1.979024, 14.680374], [2.722509, 1.979024, 17.604441], [2.722509, 1.979024, -0.0], [0.031636, 5.846595, 11.756307], [0.031636, 5.846595, 14.680374], [0.031636, 5.846595, 17.604441], [2.769665, 5.774766, 11.756307], [2.769665, 5.774766, 14.680374], [2.769665, 5.774766, 17.604441], [2.769665, 5.774766, -0.0], [0.078792, 9.642337, 11.756307], [0.078792, 9.642337, 14.680374], [0.078792, 9.642337, 17.604441], [2.636369, 9.791207, 11.756307], [2.636369, 9.791207, 14.680374], [2.636369, 9.791207, 17.604441], [2.636369, 9.791207, -0.0], [4.213807, 0.07129, 10.294274], [4.213807, 0.07129, 13.218341], [4.213807, 0.07129, 16.142408], [4.213807, 0.07129, 19.066475], [1.549277, 3.73314, 13.218341], [1.549277, 3.73314, 16.142408], [1.549277, 3.73314, 19.066475], [4.065857, 3.868992, 10.294274], [4.065857, 3.868992, 13.218341], [4.065857, 3.868992, 16.142408], [4.065857, 3.868992, 19.066475], [-1.264556, 7.75237, 13.218341], [-1.264556, 7.75237, 16.142408], [-1.264556, 7.75237, 19.066475], [1.252024, 7.888222, 10.294274], [1.252024, 7.888222, 13.218341], [1.252024, 7.888222, 16.142408], [1.252024, 7.888222, 19.066475], [-1.412506, 11.550071, 13.218341], [-1.412506, 11.550071, 16.142408], [-1.412506, 11.550071, 19.066475], [2.890907, 3.911079, 11.756307], [2.890907, 3.911079, 14.680374], [2.890907, 3.911079, 17.604441], [-0.089606, 7.710282, 11.756307], [-0.089606, 7.710282, 14.680374], [-0.089606, 7.710282, 17.604441], [-0.089606, 7.710282, -0.0], [1.346047, 1.796006, 10.294274], [1.346047, 1.796006, 13.218341], [1.346047, 1.796006, 16.142408], [1.346047, 1.796006, 19.066475], [1.455253, 9.825356, 13.218341], [1.455253, 9.825356, 16.142408], [1.455253, 9.825356, 19.066475], [4.271743, 1.048591, 11.756307], [4.271743, 1.048591, 14.680374], [4.271743, 1.048591, 17.604441], [-1.470443, 10.57277, 11.756307], [-1.470443, 10.57277, 14.680374], [-1.470443, 10.57277, 17.604441], [-1.470443, 10.57277, -0.0], [-0.021691, 4.749817, 10.294274], [-0.021691, 4.749817, 13.218341], [-0.021691, 4.749817, 16.142408], [-0.021691, 4.749817, 19.066475], [2.822992, 6.871544, 13.218341], [2.822992, 6.871544, 16.142408], [2.822992, 6.871544, 19.066475]]}, "structure_after_relaxing_A": {"symbols": ["O", "O", "O", "O", "O", "O", "O", "O", "O", "O", "O", "O", "O", "O", "O", "O", "O", "O", "O", "O", "O", "O", "O", "O", "O", "O", "O", "O", "O", "O", "O", "O", "O", "O", "O", "O", "O", "O", "O", "O", "O", "O", "Al", "Al", "Al", "Al", "Al", "Al", "Al", "Al", "Al", "Al", "Al", "Al", "Al", "Al", "Al", "Al", "Al", "Al", "Ga", "Ga", "Ga", "Ga", "Ga", "Ga", "Ga", "Ga", "Ga", "Ga", "O", "O", "O", "O", "O", "O", "O", "O", "O", "O", "O", "O", "O", "O", "O", "O", "O", "O", "O", "O", "O", "O", "O", "O", "O", "O", "O", "O", "O", "O", "O", "O", "O", "O", "O", "O", "O", "O", "O", "O", "O", "O", "Al", "Al", "Al", "Al", "Al", "Al", "Al", "Al", "Al", "Al", "Al", "Al", "Al", "Al", "Al", "Al", "Al", "Al", "Al", "Al", "Al", "Ga", "Ga", "Ga", "Ga", "Ga", "Ga", "Ga"], "cell": [[5.69, 0.0, 0.0], [-2.888699, 11.621361, 0.0], [0.0, 0.0, 20.528508]], "positions": [[0.156624, 1.848479, 0.00087], [0.158558, 1.847022, 2.936563], [0.150549, 1.861105, 5.882442], [0.158072, 1.845507, 8.826319], [2.725503, 1.992472, 2.938832], [2.727478, 1.99908, 5.882442], [2.725284, 1.990503, 8.824543], [0.030731, 5.843951, 0.005327], [0.031981, 5.837125, 2.941731], [0.030215, 5.834666, 5.882442], [0.03141, 5.837217, 8.822465], [2.773122, 5.777286, 2.941527], [2.775337, 5.778003, 5.882442], [2.77286, 5.776601, 8.820151], [0.076148, 9.640868, 0.010881], [0.118162, 9.611467, 2.945302], [0.118045, 9.607314, 5.882442], [0.119127, 9.609954, 8.818556], [2.599395, 9.73867, 2.941455], [2.59778, 9.730571, 5.882442], [2.598357, 9.736638, 8.822748], [4.21893, 0.068202, 1.481994], [4.224219, 0.06163, 4.411831], [4.224217, 0.062419, 7.347699], [1.551726, 3.741757, 1.472349], [1.553228, 3.747979, 4.411831], [1.552205, 3.745014, 7.353907], [1.550979, 3.74012, 10.288994], [4.065898, 3.876709, 1.471731], [4.06484, 3.881593, 4.411831], [4.065395, 3.877572, 7.354389], [-1.26103, 7.747435, 1.478743], [-1.25871, 7.746146, 4.411831], [-1.258691, 7.744478, 7.349894], [-1.261984, 7.748683, 10.282746], [1.249574, 7.875474, 1.461342], [1.246968, 7.859788, 4.411831], [1.247332, 7.859488, 7.353634], [1.478177, -0.02797, 1.407112], [1.481296, 0.008511, 4.411831], [1.482636, 0.004175, 7.361363], [1.477774, -0.028985, 10.355656], [2.895647, 3.914723, 0.004073], [2.899981, 3.917258, 2.939079], [2.903118, 3.918399, 5.882442], [2.898772, 3.916048, 8.823145], [-0.087365, 7.692277, 2.944345], [-0.085425, 7.684966, 5.882442], [-0.086332, 7.691189, 8.818635], [1.339796, 1.821177, 1.467233], [1.33373, 1.841917, 4.411831], [1.335842, 1.836929, 7.352085], [1.449096, 9.815148, 1.462667], [1.442617, 9.802208, 4.411831], [1.442982, 9.80387, 7.353998], [1.448204, 9.814414, 10.300342], [4.269784, 1.049923, 0.014226], [4.268794, 1.048748, 2.947709], [4.267083, 1.048556, 5.882442], [4.26863, 1.047989, 8.814255], [-1.474201, 10.574987, 2.922999], [-1.47638, 10.563052, 5.882442], [-1.474334, 10.56904, 8.844599], [-0.021092, 4.752434, 1.471248], [-0.021766, 4.75101, 4.411831], [-0.022078, 4.751774, 7.353402], [2.824748, 6.869527, 1.474969], [2.827485, 6.865759, 4.411831], [2.827459, 6.867316, 7.351214], [2.824641, 6.868836, 10.286296], [0.156031, 1.848363, 11.759033], [0.164931, 1.830155, 14.680374], [0.163549, 1.830544, 17.605186], [2.72423, 1.988651, 11.757441], [2.722509, 1.979024, 14.680374], [2.722541, 1.979377, 17.606544], [2.724528, 1.989438, 0.003145], [0.029936, 5.843081, 11.75523], [0.031636, 5.846595, 14.680374], [0.031295, 5.846998, 17.605675], [2.770995, 5.776089, 11.752867], [2.769665, 5.774766, 14.680374], [2.769428, 5.77735, 17.606495], [2.771373, 5.777202, 0.007612], [0.076539, 9.64001, 11.75023], [0.078792, 9.642337, 14.680374], [0.077975, 9.642701, 17.607469], [2.635684, 9.786603, 11.754659], [2.636369, 9.791207, 14.680374], [2.635244, 9.791872, 17.606391], [2.635378, 9.7879, 0.006495], [4.218413, 0.066627, 10.279588], [4.213727, 0.071156, 13.212908], [4.213807, 0.07129, 16.142408], [4.213321, 0.071247, 19.076842], [1.550568, 3.736112, 13.219743], [1.549277, 3.73314, 16.142408], [1.550491, 3.736736, 19.067519], [4.065053, 3.875783, 10.289767], [4.065533, 3.873192, 13.220045], [4.065857, 3.868992, 16.142408], [4.065434, 3.875069, 19.067538], [-1.264837, 7.753273, 13.21508], [-1.264556, 7.75237, 16.142408], [-1.264563, 7.752705, 19.073227], [1.24903, 7.873678, 10.301276], [1.251375, 7.888543, 13.218765], [1.252024, 7.888222, 16.142408], [1.251111, 7.889206, 19.069749], [-1.414474, 11.553384, 13.225824], [-1.412506, 11.550071, 16.142408], [-1.415182, 11.552815, 19.059747], [2.895851, 3.914207, 11.756299], [2.890907, 3.911079, 14.680374], [2.891753, 3.912054, 17.605792], [-0.089379, 7.703427, 11.750969], [-0.089606, 7.710282, 14.680374], [-0.090377, 7.709549, 17.607667], [-0.089907, 7.704307, 0.009958], [1.339316, 1.82059, 10.293534], [1.34422, 1.801084, 13.216842], [1.346047, 1.796006, 16.142408], [1.343216, 1.801071, 19.069462], [1.454718, 9.824183, 13.219977], [1.455253, 9.825356, 16.142408], [1.454407, 9.824272, 19.068484], [4.269439, 1.049428, 11.747018], [4.271743, 1.048591, 14.680374], [4.270856, 1.046981, 17.609709], [-1.472352, 10.568876, 11.774155], [-1.470443, 10.57277, 14.680374], [-1.471327, 10.573333, 17.601306], [-1.472113, 10.570547, -0.014231], [-0.021749, 4.750313, 10.290745], [-0.021035, 4.748774, 13.218775], [-0.021691, 4.749817, 16.142408], [-0.020702, 4.750505, 19.068945], [2.822448, 6.870406, 13.216497], [2.822992, 6.871544, 16.142408], [2.822252, 6.870967, 19.071665]]}}, "run_times": ["r²SCAN relaxation of a strained layer in the DFT code, 2 runs (20 atoms): 16 to 28 s each on 16 vCPUs (AMD EPYC).", "r²SCAN bands and permittivity of a strained layer in the DFT code, 2 runs (20 atoms): 47 to 115 s each on 16 vCPUs (AMD EPYC, Intel Xeon).", "r²SCAN, HSE06, dielectric-dependent hybrid and spin–orbit levels of a strained layer in the DFT code, 2 runs (20 atoms): 102 to 236 s each on 16 vCPUs (AMD EPYC).", "r²SCAN relaxation of the superlattice (140 atoms): 69 s on 16 vCPUs (AMD EPYC)."]}